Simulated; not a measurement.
{"formula": "HgZn3Te4", "space_group": "Pmn2_1", "property": "effective masses", "method": {"name": "r²SCAN+rVV10 without spin–orbit coupling or phonons, as the bare bands' conductivity masses, averaged over each edge's carriers at 300 K", "program": "The DFT code and BoltzTraP2 26.3.1", "known_error": "In our tests against HSE06 with spin–orbit coupling, r²SCAN's mean masses were 8% off for the electrons of 12 semiconductors and 13% off for the holes of nine, which were mostly too light."}, "notes": ["A carrier's mass is the harmonic mean over directions.", "The distance to the next band is the least at one k-point, among the states within 0.1 eV of the edge.", "Spin–orbit coupling on its heavy atoms can change the masses markedly.", "The remaining notes are on the crystal's structure and ground state.", "Without spin–orbit coupling, a narrow gap in r²SCAN+rVV10 of a compound of Sb, Te, Hg or Tl can be too wide as well as too narrow.", "With spin–orbit coupling a gap in r²SCAN+rVV10 is usually too narrow, so it needn't be nearer the real one than the gap without."], "structure": {"cell": {"a": 8.719, "b": 7.549, "c": 7.193}, "sites": [["Hg", "2a", 0, 0.1658, 0], ["Zn", "2a", 0, 0.8273, 0.4953], ["Zn", "4b", 0.2496, 0.335, 0.4935], ["Te", "2a", 0, 0.1617, 0.3906], ["Te", "2a", 0, 0.8155, 0.8617], ["Te", "4b", 0.2388, 0.6594, 0.3604]], "relaxed_in": "r²SCAN+rVV10", "starting_structure": "a calculated one from the Alexandria database"}, "values": {"electron_mass_mₑ": 0.1, "electron_masses_by_direction_mₑ": {"along c": 0.088, "along a": 0.1, "along b": 0.11}, "electron_density_of_states_mass_mₑ": 0.095, "effective_density_of_conduction_states_at_300_K_per_cm3": 7.3e+17, "conduction_bottom_at": "Γ", "distance_to_the_next_conduction_band_eV": 0.29, "hole_mass_mₑ": 0.67, "hole_masses_by_direction_mₑ": {"along a": 0.5, "along b": 0.67, "along c": 1.0}, "hole_density_of_states_mass_mₑ": 0.85, "effective_density_of_valence_states_at_300_K_per_cm3": 2e+19, "valence_top_at": "Γ", "distance_to_the_next_valence_band_eV": 0.0}, "ground_state": {"method": "r²SCAN+rVV10", "program": "dft", "energy_above_hull_meV_per_atom": 9, "magnetic_order": "none"}, "run_times": {"this_property": ["r²SCAN+rVV10 single point with band energies, 6 runs (16 atoms, 24 k-points): from 17 s (bands at 30 k-points) to 70 s (bands at 320 k-points) on 16 vCPUs (AMD EPYC), summing to 4.5 min.", "r²SCAN+rVV10 single point with band energies (16 atoms, 24 k-points, bands at 1 k-point): 21 s on 4 vCPUs (AMD EPYC).", "BoltzTraP2, band interpolation and Boltzmann transport (16 atoms, 5 bands, 421 irreducible k-points): 10 s on 4 vCPUs (AMD EPYC).", "Together these used 75 vCPU-minutes."]}}